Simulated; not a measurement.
{"formula": "Sr3AlAs3", "space_group": "Cmce", "property": "core-level shift in X-ray photoemission", "of": {"line": "Al 2p", "reference": "aluminium, in space group 225"}, "method": {"name": "r²SCAN without spin–orbit coupling, with a core electron taken out of one atom in a supercell of 84 atoms, and the valence electrons relaxed (ΔSCF). Our own script subtracts the reference crystal's result", "program": "VASP 6.6.1, with our DFT code and pydefect 0.10.1 for a charged supercell's images", "known_error": "In our tests on 31 lines of mostly covalent crystals with a gap and no oxygen or halogen, it missed the measured shifts by 0.3 eV on average, usually too high, and by about 0.9 in diamond, AlN and ZnS, while in ionic oxides most shifts were about 1 eV too high."}, "notes": ["The hole leaves the supercell charged. The screening part includes a correction of +0.20 eV for its periodic images, with the electrons' permittivity of 7.4 to 8.1 that our DFT code gives in r²SCAN.", "Counted from the valence band's top, as the known error's measurements of such crystals are too, a shift tells as much of that top as of the atom's charge. Counted from the Fermi level, as most spectra are, the line would lie higher by up to that top's real distance from the conduction band. The top is r²SCAN's, whose error differs between kinds of state, so a small shift between two crystals with unlike tops may be the functional's.", "A positive shift is a higher binding energy than the reference's. The initial-state part is from the level's depth in the ground state, and the screening part is positive where the hole is screened less well than in the reference. Satellites, vibrations and surfaces are left out.", "The level's depth is from the crystal's own cell, and the screening part from two runs of the supercell with the same settings, with the hole and without. There the hole's atom is a species of its own, and the others may have softer PAW files.", "The reference was calculated at its measured structure.", "The remaining notes are on the crystal's structure and ground state.", "The gap in r²SCAN+rVV10 is typically 20 to 30% too narrow, by our tests."], "caution": "The crystal's structure or ground state is in some doubt; see the notes after the results.", "structure": {"cell": {"a": 19.129, "b": 6.564, "c": 12.688}, "sites": [["Sr", "8f", 0, 0.174, 0.1512], ["Sr", "16g", 0.1769, 0.1877, 0.8687], ["Al", "8d", 0.4153, 0, 0], ["As", "8f", 0, 0.2096, 0.3976], ["As", "16g", 0.1586, 0.2042, 0.6201]], "relaxed_in": "r²SCAN+rVV10", "starting_structure": "a measured one from the Crystallography Open Database"}, "values": {"binding_energy_from_the_valence_band_top_eV": 72.74, "binding_energy_shift_eV": 0.04, "initial_state_part_eV": -0.61, "screening_part_eV": 0.64, "counted_from": "the valence band's top", "reference_counted_from": "the Fermi level"}, "ground_state": {"method": "r²SCAN+rVV10", "program": "our DFT code", "energy_above_hull_meV_per_atom": 0, "magnetic_order": "none"}, "notes_on_the_results": {"notes": ["The remaining notes are on the crystal's structure and ground state.", "Learned potentials relaxed some other structures of this formula and put them higher, and DFT didn't calculate them, so one may still be lower."]}, "run_times": {"this_property": ["Our DFT code, r²SCAN DFPT permittivity and Born charges with their ground state (28 atoms, 45 k-points, further k-points of its own for the field's response): 5.8 min on 16 vCPUs (AMD EPYC).", "pydefect, image-charge correction: 2 s on 4 vCPUs (AMD EPYC).", "Its runs, timed or not, include those on its reference."]}}